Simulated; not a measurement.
{"formula": "Rh9Ir2Pt", "space_group": "P4/mmm", "property": "orbital make-up of the electronic states", "method": {"name": "r²SCAN, with Löwdin's projections of the states", "program": "our DFT code", "known_error": "In our tests on 61 crystals, our DFT code and VASP agreed within 0.05 eV on a centre and 1 point on a share nine times in ten, but another choice of orbitals often changes a share by 10 to 60% of itself, and typically moves a centre by 0.1 eV, or by 0.3 for an early metal's d and 0.7 for a metal's p."}, "notes": ["Our DFT code projects the states on free atoms' orbitals, made orthogonal by Löwdin's method, and our own script averages over energy, so counts and shares are approximate.", "A shell's centre is the mean energy of the middle 80% of its filled states, over all its element's atoms, and its marks are the means around their 10% and 90% points. Its count includes its share of the bonds, so a formally empty shell has one too.", "Energies are from the Fermi level, and states are counted down to −12 eV. A shell may have gaps between its marks, so its centre is a mean and needn't be a level. Weight in a distant band can pull a mark far out, and the centre too.", "Densities of states are of both spins, and are converged to about 5%, except beside narrow peaks and in dips. Those at the Fermi level are averaged over about 0.1 eV, so beside a steep edge they take in its tail.", "The rest of the states lies in shells that aren't named, such as most elements' outer s, or in no orbital, as between the atoms. Most metals' empty p shells aren't projected on, so their neighbours' counts and shares take in part of that weight.", "These states are calculated without spin–orbit coupling, which would split Ir 5d and Pt 5d."], "structure": {"cell": {"a": 3.817, "c": 11.463}, "sites": [["Rh", "1a", 0, 0, 0], ["Rh", "2e", 0, 0.5, 0.5], ["Rh", "2g", 0, 0, 0.3352], ["Rh", "4i", 0, 0.5, 0.1701], ["Ir", "2h", 0.5, 0.5, 0.3318], ["Pt", "1c", 0.5, 0.5, 0]], "relaxed_in": "r²SCAN", "starting_structure": "a calculated one from the Alexandria database"}, "values": {"filled_shells": {"Rh 4d": {"electrons_per_atom": 8.1, "centre_eV": -3.2, "lower_mark_eV": -5.8, "upper_mark_eV": -0.8}, "Ir 5d": {"electrons_per_atom": 7.8, "centre_eV": -3.65, "lower_mark_eV": -6.0, "upper_mark_eV": -0.8}, "Pt 5d": {"electrons_per_atom": 8.8, "centre_eV": -3.92, "lower_mark_eV": -6.0, "upper_mark_eV": -1.1}}, "states_at_the_fermi_level_per_eV_per_atom": 1.17, "mean_states_per_eV_per_atom_in_ranges_from_the_fermi_level": {"−1.5 to 0 eV": 1.18, "−0.3 to 0 eV": 1.09, "0 to 0.3 eV": 1.36, "0 to 1.5 eV": 1.03}, "shares_at_the_fermi_level_percent": {"Rh 4d": 75, "Ir 5d": 15, "Pt 5d": 6, "the rest": 4}, "states_at_the_fermi_level_per_eV_per_atom_of_its_element": {"Rh 4d": 1.17, "Ir 5d": 1.09, "Pt 5d": 0.79}}, "ground_state": {"method": "r²SCAN", "program": "our DFT code", "energy_above_hull_meV_per_atom": 4, "magnetic_order": "none"}, "notes_on_the_results": {"notes": ["Within 1.5 eV of the Fermi level the density of states, per eV and atom and averaged over about 0.1 eV, is highest (1.80) at +0.45 eV. Within 1.5 eV of the Fermi level it is lowest (0.18) at the upper end of that range."]}, "run_times": {"this_property": ["Our DFT code, r²SCAN single point with density of states (12 atoms, 243 k-points, 1,734-point k-mesh for the density of states): 20 s on 16 vCPUs (AMD EPYC)."]}}